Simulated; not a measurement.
{"formula": "Ba2Mg2CuP3", "space_group": "P6_3/mmc", "property": "electronic permittivity and Born charges", "method": {"name": "HSE06 perturbation theory, with the ions held, on the structure from r²SCAN", "program": "dft", "known_error": "In our tests of HSE06 on 19 crystals without moments, the electronic permittivity was typically 2% from the measured one, and at worst 35% too low."}, "notes": ["The indices and the reflectance, at normal incidence, hold well below the gap and above the vibrations, and the polarisability is by Clausius and Mossotti's relation. A single permittivity is a mean over directions, and the single index and the reflectance follow from the mean electronic permittivity. The principal indices are listed lowest first, and the birefringence is their spread.", "Tensors have x along a and y in the plane of a and b, and a Born tensor is that of the atom at its site's listed position, with a row for each direction of the field. An element's sites are numbered in the structure's order.", "The structure's stability wasn't tested in HSE06."], "caution": "Some of these results are doubtful; see the notes after them.", "structure": {"cell": {"a": 4.305, "c": 24.349}, "sites": [["Ba", "4e", 0, 0, 0.1573], ["Mg", "4f", "1/3", "2/3", 0.5384], ["Cu", "2c", "1/3", "2/3", 0.25], ["P", "2d", "1/3", "2/3", 0.75], ["P", "4f", "1/3", "2/3", 0.0699]], "relaxed_in": "r²SCAN", "starting_structure": "a calculated one, made by putting other elements into a structure from the Materials Project or the Crystallography Open Database and relaxing it with the learned potential PET-OMat"}, "values": {"electronic_permittivity": 8.06, "refractive_index": 2.84, "principal_refractive_indices": [2.746, 2.884, 2.884], "birefringence": 0.137, "reflectance_below_the_gap": 0.229, "electronic_polarisability_Å3_per_formula_unit": 32.7, "electronic_permittivity_tensor": [[8.32, 0, 0], [0, 8.32, 0], [0, 0, 7.54]], "born_charges_e": [{"site": "Ba", "mean": 2.8, "tensor": [[2.47, 0, 0], [0, 2.47, 0], [0, 0, 3.44]]}, {"site": "Mg", "mean": 1.69, "tensor": [[1.74, 0, 0], [0, 1.74, 0], [0, 0, 1.61]]}, {"site": "Cu", "mean": 0.34, "tensor": [[0.81, 0, 0], [0, 0.81, 0], [0, 0, -0.59]]}, {"site": "P1", "mean": -3.18, "tensor": [[-3.33, 0, 0], [0, -3.33, 0], [0, 0, -2.89]]}, {"site": "P2", "mean": -3.07, "tensor": [[-2.95, 0, 0], [0, -2.95, 0], [0, 0, -3.31]]}]}, "ground_state": {"method": "r²SCAN", "program": "dft", "energy_above_hull_meV_per_atom": 7, "magnetic_order": "none"}, "notes_on_the_results": {"notes": ["The DFT code puts the error of ε∞ from its k-points at 0.22, or 2.7% of its mean, which is within the 5% that we allow.", "Where the gap without exact exchange is narrow or closed, as it is here, HSE06's electronic permittivity can be far off.", "The remaining notes are on the crystal's structure and ground state.", "At its size, the gap in r²SCAN is typically 20 to 40% too narrow, by our tests, and can be under half the real one."]}, "run_times": {"this_property": ["HSE06 single point (16 atoms, 25 k-points): 16 s on 16 vCPUs (AMD EPYC).", "HSE06 DFPT permittivity and Born charges with their ground state (16 atoms, 25 k-points, 288-point k-mesh for the field's response in a reduced basis, 9-point k-mesh for the exact exchange in that response): 26 min on 32 vCPUs (Intel Xeon).", "Together these used 14 vCPU-hours."]}}